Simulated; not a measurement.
{"property": "core-level binding energies and their shifts (XPS)", "surface": "amorphous HfO₂ with 6.7 OH per nm²", "species": "SnCl4 (tin tetrachloride), adsorbed whole. 1 of its Cl is bonded to 1 Hf of the surface; its Sn is bonded to 2 O of the surface. It accepts 2 hydrogen bonds.", "structure_from": "r²SCAN+rVV10 in our DFT code relaxed it, after a search with a learned potential. It's the lowest structure found in which the adsorbate stays whole, and its reactions, which may lead lower, weren't searched for. In that functional it lies at -2.24 eV from the clean slab and the free adsorbate.", "series": ["Core levels after adsorption of the compounds MCl4 on amorphous HfO₂ with 6.7 OH per nm², changing the central atom M", "Core levels after adsorption of SnCl4 on hydroxylated amorphous oxides, changing the oxide"], "slab": "The slab was cut from a glass that the learned potential PET-MAD-S 1.6 quenched from the melt, and that r²SCAN+rVV10 relaxed to zero stress. Its lower part is held, and carries three split water molecules. That potential placed the water, and annealed the slab, and r²SCAN+rVV10 then chose among several forms. Here its cell has 63 O, 28 Hf, 14 H, Sn and 4 Cl in all, on 1.19 nm², which makes 0.84 of the added species per nm². This is one patch of 1.2 nm² of one glass, whose sites differ from each other and from other patches'.", "definition": "A binding energy is the energy that takes one electron out of that atom's core shell, with the other electrons relaxed and the nuclei held, as in the main line of an X-ray photoelectron spectrum (XPS). It counts from the clean face's vacuum level, with the substrate's own lines held where they are on the clean face, as spectra are aligned in practice. A measured spectrum counts from the sample's Fermi level, and so lies several eV lower, so it's the distances between the lines here, the substrate's included, that compare with one. A shift is this line less the other, so that a positive one is a higher binding energy. Its initial-state part is the change in the depth of the shell's Kohn–Sham level without a hole, and its final-state part is the rest, which is negative where the hole is better screened. Satellites, multiplets and vibrations are left out.", "method": "Plane-wave PAW DFT in VASP 6.6.1, in r²SCAN, HSE06 and PBEsol, all on that one structure, with a cutoff of 450 eV, real-space projectors, Gaussian smearing of 0.05 eV, the Γ point, and the Coulomb kernel cut off across the vacuum. The PAW files are O, Hf_sv_GW, H, Sn_d and Cl_GW. Each energy is the difference of two self-consistent total energies, with and without the hole (ΔSCF). The hole is spherical and has no spin, and the rest of the core is frozen. The runs have no spin. The electron leaves the slab. Our own classical correction turns the thin slab, with a hole in every cell, into a thick solid with one hole. It treats the hole as a charge in a layered dielectric (after Komsa and Pasquarello, Phys. Rev. Lett. 110, 095505, 2013), whose permittivity is the slab's own answer to a field in r²SCAN. With a hole the bands' fillings are held, with few or no empty bands, so VASP's warnings of too few bands and of their order are expected. The energy is minimised until a step gains under 3 meV, or for at most 16 steps (twice, if those still gain over 30), in PBEsol from the ground state's orbitals, and then in each other functional from the last one's. That aims at the state which grows out of the ground state, though where the hole pulls an empty level down, electrons can drift into it. Charges are Bader's, from critic2, and count the hole's own. They're only a rough guide to a shift, since a hole makes its atom's basin swell, and the border between two atoms of one element moves easily. So a species' gain of Bader electrons overstates what the hole draws from the slab, most of all where its atom is bonded to the surface. A bond here is a distance within about 0.4 Å of the sum of two covalent radii.", "scale": "The calculation gives only differences, so each functional is made to match one measured line of each element, which no shift depends on: Sn 3d5/2 at 484.9 eV from the Fermi level in white tin (as given by the X-Ray Data Booklet), with HSE06 made to match r²SCAN on SnMe4 gas instead; Cl 2p3/2 at 207.39 eV in HCl gas (as given by Beach, 1985); Hf 4f7/2 at 14.2 eV from the Fermi level in hafnium (as given by the X-Ray Data Booklet), with HSE06 made to match r²SCAN on HfCl4 gas instead; O 1s at 539.9 eV in H2O gas (as given by Ozaki et al., 2016). ", "known_errors": "Our lab check was on OH, water and small molecules on oxides, half of them on TiO₂. r²SCAN missed 14 measured shifts between two lines of one element in one sample by 0.30 eV on average, or 11% of their mean size (HSE06 by 0.31 eV and PBEsol by 0.29 eV), and by 1.1 at most, and had the right sign in 14 of the 14 of 0.2 eV or more. It missed 4 distances between lines of unlike elements by 0.34 eV on average, or 0.16% (HSE06 by 0.26 eV and PBEsol by 0.53 eV), and by 0.5 at most. That met our own marks. It had no case like this one, with such a species on this sort of substrate, so these values' errors may be larger. A transition metal's own line in a compound is less sure: r²SCAN missed 6 measured shifts of Ti, Cr, Fe and Co between gases by 0.45 eV on average, or 18% (HSE06 by 0.30 eV). The scale of Sn and Hf is set in a metallic crystal, and carries over to other materials less well. On such scales r²SCAN's binding energies of gases were off from measurements by -0.1 to +0.1 eV for Sn, -1.2 to -0.3 eV for Ti, -1.1 to -0.3 eV for Cr, +0.3 to +0.4 eV for Fe and +0.2 to +0.9 eV for Co (at most 0.3%), and no other element was tested. A distance between such a line and another element's has that error too, and shifts between like compounds should be surer. On the molecules by which we chose the PAW files, r²SCAN's shifts differed on average from those of all-electron PySCF, whose whole core relaxes, by 0.03 eV for Sn (1%; 5 molecules; 0.17 eV in the final-state part alone), 0.09 eV for Cl (3%; 7 molecules; 0.03 eV in the final-state part alone), 0.04 eV for Hf (2%; 3 molecules; 0.25 eV in the final-state part alone) and 0.03 eV for O (2%; 8 molecules; 0.05 eV in the final-state part alone). In tests on a few insulators and semiconductors, a line moved by 0.03 eV on average and 0.16 at most with the holes twice as far apart, at the same coverage (21 holes, in PBEsol); by 0.03 eV on average and 0.10 at most with a thicker slab (9 holes, in PBEsol); by 0.01 eV on average and 0.08 at most with a finer k-mesh (15 holes, in PBEsol); by 0.03 eV on average and 0.13 at most with a cutoff of 600 eV and exact projectors (9 holes, in r²SCAN). Between our thin slabs of one compound, the distance of the substrate's own lines from each other varies by up to about 0.4 eV (0.7 in SrTiO₃). No shift of a surface species from a free molecule was checked against measurements, and such a one also has the error of the face's vacuum level. The lines are for this coverage, and include the field of the species in the other cells. In three PBEsol tests outside metals, a quarter of the coverage moved a line by 0.14 to 0.37 eV, or 14 to 27% of the species' change to the vacuum level. A line also depends on its structure: bonds 0.02 Å shorter moved one molecule's Hf 4f by 0.22 eV.", "substrate": {"about": "Its own lines are of a hole on one atom near the clean slab's middle, which is only 6 Å under its outermost atoms, moved by their initial-state shifts to the mean of that element's atoms there.", "binding_energy_eV": {"Hf 4f7/2": {"r²SCAN": 20.53, "HSE06": 20.5, "PBEsol": 20.19}, "O 1s": {"r²SCAN": 534.35, "HSE06": 534.35, "PBEsol": 534.51}}, "standard_deviation_of_those_atoms'_levels_in_r²SCAN_eV": {"Hf": 0.2, "O": 0.3}, "electronic_permittivity_in_the_slab's_middle_in_r²SCAN": 4.4, "change_of_the_vacuum_level_from_the_clean_face's_in_r²SCAN_eV": 1.37}, "lines": [{"line": "Sn 3d5/2", "atom": "Sn1", "which_is": "Sn in SnCl4, bonded to 4 Cl, and to 2 O of the surface", "atoms_like_it_with_itself": 1, "bond_lengths_ang": {"Cl": [2.36, 2.42, 2.42, 2.49], "surface O": [2.11, 2.13]}, "height_over_the_clean_face's_outermost_heavy_atom_ang": 0.4, "binding_energy_eV": {"r²SCAN": 491.97, "HSE06": 492.09, "PBEsol": 491.67}, "shifts": [{"from": "free SnCl4's Sn bonded to 4 Cl", "eV": {"r²SCAN": -3.03, "HSE06": -2.97, "PBEsol": -3.05}, "initial-state_part_in_r²SCAN_eV": -1.95, "final-state_part_in_r²SCAN_eV": -1.08}], "in_r²SCAN": {"bader_charge_without_and_with_the_hole_e": [2.26, 2.46], "species'_gain_of_bader_electrons_with_the_hole": 0.24, "correction_for_the_hole's_images_already_included_eV": 2.97}}, {"line": "Cl 2p3/2", "atom": "Cl2", "which_is": "Cl in SnCl4, bonded to Sn, and to Hf of the surface", "atoms_like_it_with_itself": 1, "bond_lengths_ang": {"Sn": [2.49], "surface Hf": [2.77]}, "height_over_the_clean_face's_outermost_heavy_atom_ang": -0.5, "binding_energy_eV": {"r²SCAN": 203.21, "HSE06": 203.23, "PBEsol": 203.19}, "shifts": [{"from": "free SnCl4's Cl bonded to Sn", "eV": {"r²SCAN": -3.07, "HSE06": -3.05, "PBEsol": -3.08}, "initial-state_part_in_r²SCAN_eV": -1.87, "final-state_part_in_r²SCAN_eV": -1.2}], "in_r²SCAN": {"bader_charge_without_and_with_the_hole_e": [-0.64, 0.04], "species'_gain_of_bader_electrons_with_the_hole": 0.18, "correction_for_the_hole's_images_already_included_eV": 2.86}}, {"line": "Cl 2p3/2", "atom": "Cl3", "which_is": "Cl in SnCl4, bonded to Sn", "atoms_like_it_with_itself": 3, "bond_lengths_ang": {"Sn": [2.42]}, "hydrogen_bonds": ["accepted from O, 2.21 Å from the H"], "height_over_the_clean_face's_outermost_heavy_atom_ang": 0.6, "binding_energy_eV": {"r²SCAN": 203.17, "HSE06": 203.18, "PBEsol": 203.15}, "shifts": [{"from": "free SnCl4's Cl bonded to Sn", "eV": {"r²SCAN": -3.11, "HSE06": -3.1, "PBEsol": -3.11}, "initial-state_part_in_r²SCAN_eV": -2.02, "final-state_part_in_r²SCAN_eV": -1.09}], "in_r²SCAN": {"bader_charge_without_and_with_the_hole_e": [-0.61, 0.07], "species'_gain_of_bader_electrons_with_the_hole": 0.15, "range_of_the_like_atoms'_initial-state_shifts_from_this_one_eV": [-0.16, 0.0], "correction_for_the_hole's_images_already_included_eV": 2.99}}, {"line": "Hf 4f7/2", "atom": "Hf4", "which_is": "surface Hf bonded to 6 O, and to Cl of the species", "atoms_like_it_with_itself": 1, "bond_lengths_ang": {"O": [2.04, 2.05, 2.11, 2.16, 2.2, 2.21], "species Cl": [2.77]}, "height_over_the_clean_face's_outermost_heavy_atom_ang": -3.1, "binding_energy_eV": {"r²SCAN": 21.1, "HSE06": 21.1, "PBEsol": 20.69}, "shifts": [{"from": "the substrate's own line", "eV": {"r²SCAN": 0.57, "HSE06": 0.6, "PBEsol": 0.51}, "initial-state_part_in_r²SCAN_eV": 0.53, "final-state_part_in_r²SCAN_eV": 0.04}], "in_r²SCAN": {"bader_charge_without_and_with_the_hole_e": [2.66, 2.79], "correction_for_the_hole's_images_already_included_eV": 2.55}}, {"line": "O 1s", "atom": "O5", "which_is": "surface O bonded to H and Hf, and to Sn of the species", "atoms_like_it_with_itself": 2, "bond_lengths_ang": {"H": [0.97], "Hf": [2.15], "species Sn": [2.13]}, "height_over_the_clean_face's_outermost_heavy_atom_ang": 0.0, "binding_energy_eV": {"r²SCAN": 536.59, "HSE06": 536.59, "PBEsol": 536.54}, "shifts": [{"from": "the substrate's own line", "eV": {"r²SCAN": 2.25, "HSE06": 2.24, "PBEsol": 2.03}, "initial-state_part_in_r²SCAN_eV": 1.18, "final-state_part_in_r²SCAN_eV": 1.07}], "in_r²SCAN": {"bader_charge_without_and_with_the_hole_e": [-1.28, -0.87], "correction_for_the_hole's_images_already_included_eV": 2.9}}], "agreement_of_the_functionals": {"shifts_whose_sign_they_agree_on": 5, "shifts_whose_sign_they_disagree_on": 0, "their_mean_span": "0.09 eV, or 4% of the shifts' mean size"}, "clean_face's_top_atoms'_binding_energies_in_r²SCAN_eV": ["O bonded to H and 2 Hf, 2.6 Å deep: 535.39", "O bonded to H and 2 Hf, 1.3 Å deep: 536.52", "Hf bonded to 6 O, 3.3 Å deep: 20.79", "O bonded to H and Hf, 1.5 Å deep: 535.20", "Hf bonded to 7 O, 3.3 Å deep: 20.74", "O bonded to 3 Hf, 3.4 Å deep: 534.43", "O bonded to 4 Hf, 3.5 Å deep: 533.94", "O bonded to 4 Hf, 3.2 Å deep: 534.44"], "structure": {"about": "In Å, with z along the outward normal. The atoms with lines are numbered, and the rest of the species and the slab's nearest atoms follow.", "cell_ang": [[11.045, 0.0, 0.0], [-0.301, 10.819, 0.0], [0.0, 0.0, 26.0]], "atoms": ["Sn1 0.00 0.00 0.00", "Cl2 1.83 -1.45 -0.87", "Cl3 1.45 1.93 0.20", "Hf4 1.20 -0.63 -3.44", "O5 -1.22 -1.71 -0.35", "Cl 0.22 -0.80 2.21", "Cl -2.01 1.31 0.29", "H -1.13 -2.23 0.46", "O 0.54 -0.42 -5.36", "O 3.23 -0.43 -3.31", "O -0.39 -1.98 -3.05", "O -0.10 0.41 -2.07", "Hf -2.08 -2.57 -2.12", "O 2.03 -2.57 -4.07", "O 1.66 1.47 -3.95", "H 0.26 3.15 -1.21", "H -3.07 -0.23 -0.96", "H -0.47 -2.41 -3.99", "O -3.27 -0.81 -1.71", "H -0.34 1.34 -2.22", "H -0.32 -4.22 -0.76", "O -1.12 -4.37 -1.28", "H -3.52 3.24 -1.31", "O 0.05 3.60 -2.05", "Hf 3.99 -2.12 -4.28", "Hf 1.14 1.41 -6.08", "O -3.10 3.42 -2.16", "Hf 3.92 1.34 -4.10", "O -0.48 -3.03 -5.26", "O -3.87 -3.68 -1.61", "O 3.16 0.84 -6.05"]}, "run_times": ["the ground state of a slab in VASP, in PBEsol and then r²SCAN and then HSE06, with its answer to a field (110 atoms): 2,265 s on 16 vCPUs (AMD EPYC).", "a core hole of a slab in VASP, in PBEsol and then r²SCAN and then HSE06, 5 runs (110 atoms): 1,328 to 1,933 s each on 16 vCPUs (AMD EPYC, Intel Xeon)."]}